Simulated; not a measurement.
{"material": "amorphous Si₃₈Hf₃₆La₂₆ oxide", "nominal_atomic_percent": {"Hf": 12.54, "La": 9.06, "O": 65.16, "Si": 13.24}, "how_its_cells_were_made": "The learned potential PET-MAD-S 1.6 cooled 6 melts of about 100 atoms (starting temperature 4200 to 4500 K) at 93 to 98 K/ps, with its pressure corrected to DFT's, to 45% of their starting temperature, and then to 300 K in a few ps. VASP, in r²SCAN+rVV10 without spin, then relaxed each glass's atoms and volume at 0 K. Springs kept the hot anions from pairing. So fast a quench leaves more disorder than a real glass has, and the composition may really crystallise or unmix.", "cell": "Number 2 of 6. One cell's values scatter about the glass's.", "atoms_in_the_cell": {"Hf": 12, "La": 8, "O": 64, "Si": 14}, "structure": {"method": "A learned potential's quench, last relaxed in r²SCAN+rVV10 by our DFT code.", "cubic_cell_side_angstrom": 11.018, "positions_angstrom": {"Hf": [[7.03, 4.23, 10.62], [5.38, 10.22, 4.02], [3.27, 2.81, 6.48], [4.07, 2.97, 9.75], [5.27, 4.94, 7.43], [2.46, 10.7, 5.41], [4.62, 5.36, 3.13], [3.07, 8.71, 2.07], [8.56, 0.09, 3.41], [10.62, 6.12, 5.57], [10.04, 7.56, 2.13], [10.04, 6.78, 9.47]], "La": [[9.01, 0.19, 7.53], [6.85, 2.78, 5.21], [9.14, 3.93, 7.95], [5.53, 0.54, 0.69], [6.39, 7.76, 1.23], [2.27, 10.51, 9.39], [9.33, 1.79, 0.26], [6.18, 8.64, 8.41]], "O": [[4.31, 10.26, 8.29], [7.82, 0.53, 1.67], [3.32, 9.58, 3.98], [4.51, 0.83, 2.91], [10.58, 7.24, 0.33], [9.93, 4.14, 5.46], [4.76, 1.9, 7.82], [1.82, 9.46, 6.86], [1.41, 5.14, 1.38], [2.27, 1.97, 2.1], [5.25, 6.85, 6.96], [2.82, 1.84, 4.65], [10.82, 0.92, 2.26], [0.38, 8.15, 8.62], [5.1, 9.49, 2.09], [5.57, 6.7, 4.28], [1.62, 10.12, 1.66], [3.61, 1.03, 10.26], [3.5, 4.05, 8.02], [9.03, 2.0, 4.03], [0.39, 3.06, 3.59], [5.48, 4.6, 9.4], [9.57, 7.57, 4.62], [0.28, 5.16, 9.8], [8.33, 2.06, 6.8], [8.39, 6.36, 2.28], [2.94, 7.84, 8.46], [5.06, 7.4, 10.04], [4.35, 3.39, 2.95], [7.43, 9.08, 3.67], [9.84, 6.15, 7.39], [5.58, 2.73, 0.08], [6.84, 0.54, 4.29], [2.69, 5.5, 3.7], [11.0, 5.9, 3.46], [2.45, 3.64, 10.54], [0.13, 2.95, 0.82], [10.81, 1.74, 8.43], [6.64, 10.89, 7.54], [10.16, 9.58, 2.76], [8.53, 8.37, 9.3], [4.68, 3.98, 5.68], [10.82, 1.61, 5.82], [8.58, 8.71, 0.95], [6.97, 4.5, 3.69], [6.19, 5.34, 1.43], [3.08, 8.79, 10.94], [8.97, 10.04, 5.43], [8.34, 5.56, 9.8], [9.29, 10.72, 10.1], [2.64, 6.18, 10.44], [1.33, 3.43, 6.77], [0.93, 10.71, 4.24], [2.06, 1.05, 7.17], [1.28, 6.91, 6.34], [8.21, 3.81, 1.33], [7.44, 7.78, 6.03], [8.02, 2.79, 9.71], [4.12, 6.96, 1.96], [4.5, 0.37, 5.84], [6.76, 9.75, 10.53], [7.06, 4.42, 6.97], [5.3, 9.01, 5.64], [1.41, 7.58, 2.45]], "Si": [[7.59, 4.94, 2.3], [8.38, 8.61, 4.95], [0.48, 10.5, 2.71], [5.85, 7.51, 5.6], [3.44, 7.47, 10.01], [8.4, 9.45, 10.54], [5.1, 0.34, 7.39], [1.46, 5.95, 2.76], [0.71, 2.36, 2.16], [0.7, 2.0, 7.14], [1.57, 4.98, 10.77], [1.57, 7.98, 7.52], [10.3, 2.74, 4.72], [3.49, 2.06, 3.17]]}}, "density": {"method": "The volume that VASP's r²SCAN+rVV10 gave after the learned potential's quench.", "known_error": "It was 4% from the measured density (root mean square) in 45 oxide glasses and dense films.", "g_per_cm3": 5.8}, "thermal_conductivity": {"method": "Calculated by the harmonic theory of Allen and Feldman, in r²SCAN+rVV10 without spin, by our plane-wave PAW DFT code. That relaxed the cell's atoms again at its volume, to 0.003 eV/Å, and found its force constants by perturbation theory, at 500 eV and Γ. They were interpolated to 4×4×4 wavevectors, with the long-ranged forces of the Born charges. A mode's diffusivity sums its couplings to the others by the heat flux, and we gave that sum's delta function a Gaussian's standard deviation of 1.2 meV, which is four spacings of the lower half of the modes. The modes have Bose–Einstein statistics, and the structure is frozen at every temperature. Anharmonicity, the long free paths of sound waves, any electrons' heat and a film's interfaces are left out.", "known_error": "It usually reads low, and it failed its check on films. For about 55 bulk oxide glasses at room temperature, it gave a median 0.8 of the measured value, and 0.65 to 1.1 for eight in ten. About a quarter of those were measured as diffusivities, which we multiplied by our own heat capacities. For 19 oxide and nitride films the median was 0.8 too, but that range was 0.5 to 1.6, and it predicted the changes between one laboratory's films no better than assuming none. In–Zn and In–Ga–Zn oxides read 0.45 to 0.75, and no oxide of Hf or Zr could be checked. Other temperatures are nearly unchecked, and the cold values can be much lower still, as Si₃N₄'s was at 100 K.", "at_300_k_w_per_m_k": 0.608, "along_x_y_and_z_at_300_k_w_per_m_k": [0.627, 0.632, 0.565], "by_temperature_w_per_m_k": {"100 K": 0.337, "150 K": 0.443, "200 K": 0.517, "250 K": 0.57, "300 K": 0.608, "400 K": 0.659, "500 K": 0.689, "600 K": 0.709}}, "dielectric_response": {"method": "Perturbation theory in r²SCAN+rVV10 by our DFT code, on a shifted 2×2×2 mesh, with the ions' part from the harmonic modes at Γ. One soft mode can dominate that part in a cell.", "known_error": "These weren't themselves checked against measurements. In 356 oxide cells both constants were a median 2% above those of a method in VASP, whose static constant erred by about 25% against measured oxides. That one was 1.6 to 1.8 times too high for five of nine films with much La or Zr, and only 0.4 to 0.6 of the four highest measured constants, those of Nb₂O₅, SrTa₂O₆, LaLuO₃ and a bismuth borate.", "electronic_dielectric_constant": 3.4, "static_dielectric_constant": 12.4, "mean_born_charges_e": {"Hf": 4.74, "La": 4.03, "O": -2.13, "Si": 3.38}}, "run_times": ["r²SCAN+rVV10 relaxation, perturbation theory with a field and Allen–Feldman sums in our DFT code (98 atoms): 667 s on 16 vCPUs (AMD EPYC)."]}